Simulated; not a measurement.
{"fragment": "SiBr2CH3", "formula": "SiCH3Br2", "face": "ZrSi₂(021)", "about": "Part of a network of reactions for the thermal atomic layer deposition of ZrSi2 on itself. The slab was cut from the crystal at rev-vdW-DF2's lattice (a = 3.698, b = 14.789, c = 3.674 Å), and is 8.9 Å thick, with its lowest 56% of atoms held and Si outermost. In rev-vdW-DF2 it had the lowest surface energy, by only 2.8%, of 36 endings of 9 low-index faces that aren't polar, each in its smallest cell, at chemical potentials midway between those of the film's equilibria with its two neighbouring solids. In rev-vdW-DF2's tests of this slab with Cl, CO and an adatom, a finer k-mesh than the energies' moved an energy of adsorption by up to 0.02 eV (1.3%), a wider cell (where the site was the same) by 0.03 eV (2.3%), and more held layers by 0.10 eV (7.1%), where the percentages are of those energies' mean size. By rev-vdW-DF2's static energies this ending would take up more Si even at the film's Si-poor limit, so a lone fragment here binds to a face that would probably be partly covered.", "method": "Plane-wave PAW DFT. rev-vdW-DF2 made the structures and vibrations, from starts that learned potentials proposed, and r²SCAN+rVV10, optB88-vdW and RPBE are single points on those structures. optB88-vdW is close kin to rev-vdW-DF2, so their agreement shows little, and RPBE has no dispersion, so it binds large fragments too weakly. A star marks what is adsorbed. Each fragment is alone in its cell on a clean face, where a film that grows is crowded and rough. Energies are electronic, with no zero-point energy unless they say so. The slab is Zr18Si36, with its lowest 30 atoms held, in a cell of 0.92 nm² by 25 Å, with a dipole correction. Its k-mesh is 2×2 shifted for structures and 3×3 for energies, which are extrapolated from a Gaussian smearing of 0.2 eV. Each energy had a search for lower electronic states. rev-vdW-DF2's also tested for a magnet, and the other methods have spin only where it found one. Free molecules and solids were relaxed in rev-vdW-DF2 too, in cells and meshes of their own, and each method has one cutoff for them and the slab. Atoms count as bonded within 1.22 times the sum of their covalent radii plus 0.1 Å, and hollows of different stacking aren't told apart. Wavenumbers are with the slab held still, so by the reduced mass the stretch of a bond to one of its atoms is too low, by up to about half where that atom is much the lighter.", "search": "The learned potential PET-MAD relaxed 112 starts, which were made by docking it at random sites. It then tried 64 changes to the lowest. Another learned potential relaxed 144 more starts. DFT relaxed 5 of the proposed structures.", "known_errors": ["Against 9 binding energies of H, O and small molecules on Ru, Rh and Ir, derived from measurements, the mean absolute error was 0.33 eV (29% of the mean size) in rev-vdW-DF2, 0.49 (43%) in r²SCAN+rVV10, 0.33 (29%) in optB88-vdW and 0.29 (25%) in RPBE. In rev-vdW-DF2, all of them were too strong. RPBE's error is mostly that of NH₃ and two alkanes, which it binds too weakly or not at all. In rev-vdW-DF2, 7 differences between them of over 0.2 eV (0.61 on average) were 25% off, and 100% had the right sign. So rev-vdW-DF2 missed our pass mark (0.2 eV and 25%, with differences under 50% off and 85% right in sign). Trends between faces are barely tested. No measured case had a halogen, a precursor or a large ligand, or was on Mo or a compound.", "A random 75 early fragments were searched again, about three times as hard and from another seed. In rev-vdW-DF2 that found a state over 0.1 eV lower (3% of a mean formation energy) in 6 of them, by at most 0.8 eV. The larger ones among them had had about 50 to 65 starts on PET-MAD, where later ones have 112."], "first_starts_that_became_something_else_on_PET-MAD": {"SiBrCH3* + Br*": 14, "SiCH3* + 2 Br*": 1, "CH3* + SiBr2*": 1}, "formation_energy_eV": {"reaction": "CH4(g) + SiH4(g) + 2 HBr(g) → SiBr2CH3* + 3.5 H2(g)", "rev-vdW-DF2": -2.68, "r²SCAN+rVV10": -2.81, "optB88-vdW": -2.76, "RPBE": -1.43, "range": "1.38 eV, 57% of their mean size (0.13 eV without RPBE)", "signs": "agree"}, "in_rev-vdW-DF2": {"bonded": "Si to 1 Si; Br to 1 Zr", "bonds_to_the_slab_Å": {"Si5–Si(s)": [2.32], "Br7–Zr(s)": [3.12]}, "own_bonds_Å": {"C1–H2": 1.1, "C1–H3": 1.1, "C1–H4": 1.1, "C1–Si5": 1.87, "Si5–Br6": 2.26, "Si5–Br7": 2.31}, "bader_charge_e": -0.32, "bader_charges_e": {"C1": -0.74, "H2": 0.04, "H3": 0.04, "H4": 0.03, "Si5": 1.62, "Br6": -0.66, "Br7": -0.66}, "work_function_eV": {"clean": 4.95, "with_it": 4.59}, "d_band_centre_of_the_bonded_atoms_when_clean_eV": 1.31, "largest_move_of_a_slab_atom_Å": 0.24, "wavenumbers_cm-1": "25 35 42 61 69 110 143 165 186 249 357 391 692 764 776 1227 1385 1389 2933 3019 3024", "poses_and_their_eV_above_it_on_the_structures_mesh": [["Si to 1 Si; Br to 1 Zr", 0.0], ["Si to 1 Si; Br to 1 Zr", 0.07], ["Si to 1 Si", 0.25]], "structure_Å": "C1 0.00 0.00 2.72; H2 0.06 1.05 2.40; H3 -0.26 -0.05 3.79; H4 0.98 -0.47 2.57; Si5 -1.29 -0.90 1.71; Br6 -1.45 -2.98 2.59; Br7 -3.28 0.18 2.10; Si(s) -1.18 -1.06 -0.60; Zr(s) -3.53 0.48 -1.00"}, "run_times": ["a search for a fragment's poses with the learned potential PET-MAD (61 atoms): 260 s on 16 vCPUs (AMD EPYC).", "relaxations with a learned potential, and not DFT (61 atoms): 25 s on one shared H100.", "rev-vdW-DF2 relaxation of a slab, 6 runs (54 to 61 atoms): 18 to 158 s each on 16 vCPUs (AMD EPYC, Intel Xeon).", "rev-vdW-DF2 single point on a slab, with a search for lower electronic states, 3 runs (54 to 61 atoms): 11 to 284 s each on 16 vCPUs (AMD EPYC, Intel Xeon).", "r²SCAN+rVV10 single point on a slab, with a search for lower electronic states, 2 runs (54 to 61 atoms): 52 to 105 s each on 16 vCPUs (AMD EPYC, Intel Xeon).", "optB88-vdW single point on a slab, with a search for lower electronic states, 2 runs (54 to 61 atoms): 50 to 51 s each on 16 vCPUs (Intel Xeon).", "RPBE single point on a slab, with a search for lower electronic states, 2 runs (54 to 61 atoms): 16 to 34 s each on 16 vCPUs (AMD EPYC, Intel Xeon).", "rev-vdW-DF2 force constants of an adsorbate by finite differences in the DFT code, 2 runs (61 atoms): 175 to 227 s each on 16 vCPUs (AMD EPYC, Intel Xeon)."]}